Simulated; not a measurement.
{"formula": "VMnRu2", "space_group": "P4/mmm", "property": "orbital make-up of the electronic states", "method": {"name": "r²SCAN, with Löwdin's projections of the states", "program": "our DFT code", "known_error": "In our tests on 61 crystals, our DFT code and VASP agreed within 0.05 eV on a centre and 1 point on a share nine times in ten, but another choice of orbitals often changes a share by 10 to 60% of itself, and typically moves a centre by 0.1 eV, or by 0.3 for an early metal's d and 0.7 for a metal's p."}, "notes": ["Our DFT code projects the states on free atoms' orbitals, made orthogonal by Löwdin's method, and our own script averages over energy, so counts and shares are approximate.", "A shell's centre is the mean energy of the middle 80% of its filled states, over all its element's atoms, and its marks are the means around their 10% and 90% points. Its count includes its share of the bonds, so a formally empty shell has one too.", "Energies are from the Fermi level, and states are counted down to −12 eV, or −17 for V 3d. A shell may have gaps between its marks, so its centre is a mean and needn't be a level. Weight in a distant band can pull a mark far out, and the centre too.", "Densities of states are of both spins, and are converged to about 5%, except beside narrow peaks and in dips. Those at the Fermi level are averaged over about 0.1 eV, so beside a steep edge they take in its tail.", "The rest of the states lies in shells that aren't named, such as most elements' outer s, or in no orbital, as between the atoms. Most metals' empty p shells aren't projected on, so their neighbours' counts and shares take in part of that weight.", "The remaining notes are on the crystal's structure and ground state.", "r²SCAN can give a metal moments that are too large, or that the real one lacks, and can choose the wrong order."], "values": {"filled_shells": {"V 3d": {"electrons_per_atom": 3.8, "centre_eV": -2.76, "lower_mark_eV": -4.8, "upper_mark_eV": -0.7}, "Mn 3d": {"electrons_per_atom": 5.5, "centre_eV": -3.05, "lower_mark_eV": -5.0, "upper_mark_eV": -1.1}, "Ru 4d": {"electrons_per_atom": 7.4, "centre_eV": -3.15, "lower_mark_eV": -5.1, "upper_mark_eV": -1.1}}, "states_at_the_fermi_level_per_eV_per_atom": 0.49, "mean_states_per_eV_per_atom_in_ranges_from_the_fermi_level": {"−1.5 to 0 eV": 0.83, "−0.3 to 0 eV": 0.47, "0 to 0.3 eV": 0.62, "0 to 1.5 eV": 1.4}, "shares_at_the_fermi_level_percent": {"Ru 4d": 41, "V 3d": 36, "Mn 3d": 12, "the rest": 11}, "states_at_the_fermi_level_per_eV_per_atom_of_its_element": {"V 3d": 0.7, "Mn 3d": 0.24, "Ru 4d": 0.4}}, "structure": {"cell": {"a": 4.195, "c": 3.041}, "sites": [["V", "1a", 0, 0, 0], ["Mn", "1c", 0.5, 0.5, 0], ["Ru", "2e", 0, 0.5, 0.5]], "relaxed_in": "r²SCAN", "starting_structure": "a calculated one from the Open Quantum Materials Database"}, "ground_state": {"method": "r²SCAN", "program": "our DFT code", "energy_above_hull_meV_per_atom": 8, "magnetic_order": "ferromagnetic"}, "notes_on_the_results": {"notes": ["Within 1.5 eV of the Fermi level the density of states, per eV and atom and averaged over about 0.1 eV, is highest (2.11) at +0.95 eV. Within 1.5 eV of the Fermi level it is lowest (0.46) at −0.10 eV.", "The remaining notes are on the crystal's structure and ground state.", "The crystal lies 8 meV per atom above another structure of this formula, one from the Materials Project in space group Fm-3m."]}, "run_times": {"this_property": ["Our DFT code, r²SCAN single point with density of states (4 atoms, 972 k-points, 5,632-point k-mesh for the density of states, spin-polarised): 69 s on 4 vCPUs (AMD EPYC)."]}}